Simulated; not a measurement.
{"formula": "KPbCo2Cl8", "space_group": "R-3", "property": "band gap", "method": {"name": "HSE06, without phonons or spin–orbit coupling", "program": "dft", "known_error": "In our tests HSE06 left no gap in two magnets that are measured to have one of about 1 eV or more."}, "notes": ["The calculation keeps the crystal's symmetry, so it could miss a gap that needs orbitals or charges to order, or atoms to pair.", "The remaining notes are on the crystal's structure and ground state.", "r²SCAN+U+rVV10 can choose the wrong magnetic order, or give one to a crystal that really has none."], "caution": "The crystal's structure or ground state is in some doubt; see the notes after the results.", "structure": {"cell": {"a": 6.403, "c": 26.792}, "sites": [["K", "3a", 0, 0, 0], ["Pb", "3b", 0, 0, 0.5], ["Co", "6c", 0, 0, 0.2533], ["Cl", "6c", 0, 0, 0.3353], ["Cl", "18f", -0.016, 0.3503, 0.4407]], "relaxed_in": "r²SCAN+U+rVV10 (U = 2.3 eV on Co)", "starting_structure": "a calculated one from the Alexandria database"}, "values": {"band_gap_eV": 0.0, "sizes_of_the_largest_moments_within_atomic_spheres_μB": {"Co": 2.63, "Cl": 0.12, "Pb": 0.12}}, "ground_state": {"method": "r²SCAN+U+rVV10", "program": "dft", "energy_above_hull_meV_per_atom": 106, "band_gap_eV": 0.0, "band_gap_with_spin_orbit_eV": 0.0, "magnetic_order": "ferromagnetic", "kind_of_order_is_decided_in_this_method": false}, "notes_on_the_results": {"notes": ["The bands touch, cross or nearly do, so any gap is under 0.05 eV.", "The band edges aren't followed once the gap has closed, so how far the bands overlap or have crossed is unknown.", "It isn't counted as a half-metal in HSE06: the majority spin has a gap of 5.27 eV, but the Fermi level lies at or beyond its lower edge.", "The remaining notes are on the crystal's structure and ground state.", "The magnetic order is undecided, since the lowest states are too close to rank with confidence.", "The ground state's Fermi level lies about 0.2 eV below a gap of about 2.7 eV, with 1 hole between them for every 12 atoms.", "The crystal comes out as a metal with its U, which suits insulators: a U favours moments, and an order of charges or orbitals that would open a gap can be missed."]}, "run_times": {"this_property": ["HSE06 single point with band energies, 2 runs (12 atoms, 60 k-points, bands at 11 k-points, spin-polarised): 73 s to 2.2 min each on 32 vCPUs (Intel Xeon).", "PBEsol+U single point, 2 runs (12 atoms, 12 k-points, spin-polarised): 11 to 19 s each on 4 vCPUs (Intel Xeon).", "PBEsol+U search for the lowest filling of the orbitals (12 atoms, 12 k-points, spin-polarised, light settings): 89 s on 4 vCPUs (Intel Xeon).", "Together these used 1.9 vCPU-hours."]}}